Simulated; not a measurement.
{"formula": "CdGa2TeSe3", "space_group": "P1", "property": "relaxed structure and formation energy", "method": {"name": "r²SCAN+rVV10", "program": "dft"}, "notes": ["A learned potential took the relaxation's first steps, and DFT finished it. No distortion of lower symmetry was looked for, except any that an order of spins or orbitals brings, so the crystal may be unstable against one.", "The values with spin–orbit coupling rest on a further run, with no atom moved. All the others leave it out.", "The hull is built from a list of measured and predicted phases of these elements, in the same method. Most of those were relaxed by a learned potential and then loosely by DFT, which in a few left the potential's cell as it was.", "A label such as Ga1 counts that element's sites, in the structure's order.", "Our list of phases has no other structure of this formula, so none was compared.", "The gap in r²SCAN+rVV10 is typically 20 to 30% too narrow, by our tests.", "With spin–orbit coupling a gap in r²SCAN+rVV10 is usually too narrow, so it needn't be nearer the real one than the gap without."], "values": {"formation_energy_eV_per_atom": -0.651, "energy_above_hull_meV_per_atom": 10, "cohesive_energy_eV_per_atom": 3.22, "band_gap_eV": 1.75, "gap_is_direct": true, "least_direct_gap_eV": 1.75, "density_g_per_cm3": 5.39, "volume_Å3_per_atom": 27.15, "magnetic_order": "none", "formation_energy_with_spin_orbit_eV_per_atom": -0.648, "band_gap_with_spin_orbit_eV": 1.62, "least_direct_gap_with_spin_orbit_eV": 1.62, "dimensions_of_bonding": 3, "is_polar": true, "nearest_neighbours_Å": {"Ga–Se": 2.42, "Ga–Te": 2.61, "Cd–Se": 2.65}, "neighbours": {"Cd": "3 Se (2 at 2.65 and 1 at 2.66 Å) and 1 Te at 2.80 Å [CdSe₃Te tetrahedron, angles 105 to 113°]", "Ga1 and Ga2": "3 Se at 2.42 to 2.43 Å and 1 Te at 2.61 Å [GaSe₃Te tetrahedron, angles 102 to 121°]", "Te": "2 Ga at 2.61 Å and 1 Cd at 2.80 Å", "Se1, Se2 and Se3": "2 Ga at 2.42 to 2.43 Å and 1 Cd at 2.65 to 2.66 Å"}, "shortest_distances_of_other_pairs_Å": {"Ga–Ga": 3.96, "Cd–Ga": 3.97}, "lowest_mixture_of_other_formulas": [{"formula": "CdGa2Se4", "space_group": "I-4", "share_of_atoms": 0.75, "formation_energy_eV_per_atom": -0.733, "structure_is_from": "the Materials Project"}, {"formula": "CdGa2Te4", "space_group": "I-4", "share_of_atoms": 0.25, "formation_energy_eV_per_atom": -0.443, "structure_is_from": "the Materials Project"}], "energy_above_that_mixture_meV_per_atom": 10}, "structure": {"cell": {"a": 5.832, "b": 5.925, "c": 6.81, "alpha": 114.19, "beta": 114.53, "gamma": 91.21}, "sites": [["Cd", "1a", 0, 0, 0], ["Ga", "1a", 0.5186, 0.4868, 1.0027], ["Ga", "1a", 0.7751, 0.2605, 0.514], ["Te", "1a", 0.4035, 0.8564, 0.2939], ["Se", "1a", 0.1476, 0.1279, 0.7324], ["Se", "1a", 0.6076, 0.593, 0.7304], ["Se", "1a", 0.8932, 0.4056, 0.2765]], "relaxed_in": "r²SCAN+rVV10", "before_relaxation": {"source": "a calculated one from the Open Quantum Materials Database", "space_group": "P1", "cell": {"a": 5.924, "b": 6.012, "c": 6.915, "alpha": 113.85, "beta": 114.19, "gamma": 91.46}, "sites": [["Cd", "1a", 0, 0, 0], ["Ga", "1a", 0.5146, 0.4859, 0.9997], ["Ga", "1a", 0.7721, 0.2595, 0.5124], ["Te", "1a", 0.4013, 0.8555, 0.2912], ["Se", "1a", 0.1448, 0.1289, 0.7296], ["Se", "1a", 0.6086, 0.5932, 0.729], ["Se", "1a", 0.8871, 0.402, 0.2706]]}}, "notes_on_the_results": {"notes": ["Through its 1 Te and 3 Se, Cd shares corners with 8 Ga. Through its 1 Te and 3 Se, each Ga shares corners with 4 Cd and 4 Ga (Ga–Se/Te–Ga 107 to 110°).", "The formation energy is relative to hcp Cd, α-Ga, trigonal Te and trigonal Se.", "No moments survive from a start with parallel spins.", "The band gap is direct, at Γ."], "on_the_method": {"known_error": "On compounds with a large volume per atom in our tests, it missed measured formation enthalpies by 0.06 eV per atom and volumes by 1.7% on average. Its competing phases and elements may have used any of our builds. Put on one zero, their energies agreed within 0.13 meV per atom in nine of ten, but about one magnetic run in fifty ended in another state."}}, "run_times": {"relaxation_and_ground_state": ["The learned potential PET-MAD, first guess at the structure, which DFT may not use (7 atoms): 13 s on 4 vCPUs (AMD EPYC).", "r²SCAN+rVV10 single point, 2 runs (7 atoms): 19 s (4×4×4 k-mesh, spin-polarised) and 19 s (36 k-points) on 4 vCPUs.", "r²SCAN+rVV10 single point (7 atoms, 252 k-points): 10 s on 16 vCPUs (AMD EPYC).", "r²SCAN+rVV10 relaxation (7 atoms, 4×4×4 k-mesh, 7 steps): 12 s on 16 vCPUs (AMD EPYC).", "r²SCAN+rVV10 single point with band energies (7 atoms, 4×4×4 k-mesh, bands at 196 k-points): 11 s on 16 vCPUs (AMD EPYC).", "r²SCAN+rVV10 single point with band energies (7 atoms, 4×4×4 k-mesh, bands at 7 k-points): 25 s on 4 vCPUs (Intel Xeon).", "r²SCAN+rVV10+SOC single point with band energies, 2 runs (7 atoms, 36 k-points): 10 s (bands at 12 k-points) and 12 s (with a search for the band edges over many further k-points) on 16 vCPUs (AMD EPYC).", "Together these used 20 vCPU-minutes."]}}